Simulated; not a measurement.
{"formula": "MoMn3Ga2C2", "space_group": "P3m1", "property": "electric field gradients and quadrupole couplings", "method": {"name": "r²SCAN", "program": "dft", "known_error": "In our tests on 74 crystals, none a known magnet or with a U, 83 quadrupole couplings lay typically 10% from the measured ones, but small ones can be far off, and in four salts with nearly degenerate d orbitals Fe's Mössbauer splittings were mostly 1.6 to 3 times too large."}, "notes": ["The gradients are for atoms at rest. Vzz is the tensor's principal value of largest size. A coupling is the size of eQVzz/h, for the isotope's tabulated quadrupole moment Q (Stone, IAEA, INDC(NDS)-0833, 2021). A site's number counts its element's sites in the structure's order.", "The gradients are those of the magnetic state, whose order, uneven filling of the orbitals or slight distortion can give a site a gradient or an asymmetry that the structure's symmetry forbids. Where it makes a site's atoms differ, the largest is given. An NQR line leaves out the hyperfine field of that order, which would split it.", "The remaining notes are on the crystal's structure and ground state.", "r²SCAN can give a metal moments that are too large, or that the real one lacks, and can choose the wrong order."], "caution": "The crystal's structure or ground state is in some doubt; see the notes after the results.", "values": {"sites": {"Mo": {"Vzz_1e21_V_per_m2": 2.09, "asymmetry": 0.0, "isotope": "95Mo", "quadrupole_coupling_size_MHz": 1.11, "highest_NQR_line_MHz": 0.334}, "Mn1": {"Vzz_1e21_V_per_m2": -0.2, "asymmetry": 0.0, "isotope": "55Mn", "quadrupole_coupling_size_MHz": 1.62, "highest_NQR_line_MHz": 0.486}, "Mn2": {"Vzz_1e21_V_per_m2": -1.0, "asymmetry": 0.0, "isotope": "55Mn", "quadrupole_coupling_size_MHz": 8.0, "highest_NQR_line_MHz": 2.4}, "Mn3": {"Vzz_1e21_V_per_m2": -1.1, "asymmetry": 0.0, "isotope": "55Mn", "quadrupole_coupling_size_MHz": 8.75, "highest_NQR_line_MHz": 2.63}, "Ga1": {"Vzz_1e21_V_per_m2": -9.29, "asymmetry": 0.0, "Vzz_axis": "along c", "isotope": "69Ga", "quadrupole_coupling_size_MHz": 38.4, "highest_NQR_line_MHz": 19.2}, "Ga2": {"Vzz_1e21_V_per_m2": -11.9, "asymmetry": 0.0, "Vzz_axis": "along c", "isotope": "69Ga", "quadrupole_coupling_size_MHz": 49.2, "highest_NQR_line_MHz": 24.6}, "C1": {"Vzz_1e21_V_per_m2": 0.41, "asymmetry": 0.0}, "C2": {"Vzz_1e21_V_per_m2": 0.42, "asymmetry": 0.0}}}, "structure": {"cell": {"a": 2.94, "c": 12.626}, "sites": [["Mo", "1a", 0, 0, 0], ["Mn", "1a", 0, 0, 0.3324], ["Mn", "1b", "1/3", "2/3", 0.4968], ["Mn", "1b", "1/3", "2/3", 0.8196], ["Ga", "1a", 0, 0, 0.6587], ["Ga", "1b", "1/3", "2/3", 0.1704], ["C", "1c", "2/3", "1/3", 0.4151], ["C", "1c", "2/3", "1/3", 0.9006]], "relaxed_in": "r²SCAN", "starting_structure": "a calculated one from the Open Quantum Materials Database"}, "ground_state": {"method": "r²SCAN", "program": "dft", "energy_above_hull_meV_per_atom": 34, "magnetic_order": "antiferromagnetic", "kind_of_order_is_decided_in_this_method": false}, "notes_on_the_results": {"notes": ["By Löwdin's projections, Ga1's p orbital along the axis of Vzz holds 1.00 electrons, and the two across it 0.71 each on average; Ga2's p orbital along the axis of Vzz holds 0.99 electrons, and the two across it 0.66 each on average. These counts move charge from anions to cations, so they compare only between sites with like neighbours, and to about 0.03 electron. In our tests such counts followed large changes of a gradient, but not always those of about 10%.", "At Mo, Mn1, Mn2, Mn3, C1 and C2, a coarser mesh of k-points may change the gradient by up to a quarter, or by 0.04 × 10²¹ V/m² where it is small.", "The remaining notes are on the crystal's structure and ground state.", "The magnetic order is undecided, since the lowest states are too close to rank with confidence."]}, "run_times": {"this_property": ["r²SCAN single point with electric field gradients, 2 runs (16 atoms, spin-polarised): 33 s (578 k-points) and 81 s (1,152 k-points) on 16 vCPUs (AMD EPYC).", "r²SCAN single point (16 atoms, 578 k-points, spin-polarised): 49 s on 16 vCPUs (AMD EPYC).", "Together these used 43 vCPU-minutes."]}}